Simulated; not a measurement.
{"formula": "Sr2CaP4", "space_group": "Fdd2", "property": "effective masses", "method": {"name": "r²SCAN+rVV10 without spin–orbit coupling or phonons, as the bare bands' conductivity masses, averaged over each edge's carriers at 300 K", "program": "The DFT code and BoltzTraP2 26.3.1", "known_error": "In our tests against HSE06 with spin–orbit coupling, r²SCAN's mean masses were 8% off for the electrons of 12 semiconductors and 13% off for the holes of nine, which were mostly too light."}, "notes": ["A carrier's mass is the harmonic mean over directions.", "The distance to the next band is the least at one k-point, among the states within 0.1 eV of the edge.", "Coordinates of k are in the reciprocal axes of the conventional cell."], "caution": "The crystal's structure or ground state is in some doubt; see the notes after the results.", "values": {"electron_mass_mₑ": 0.56, "electron_masses_by_direction_mₑ": {"along c": 0.37, "along b": 0.43, "along a": 3.3}, "electron_density_of_states_mass_mₑ": 0.8, "effective_density_of_conduction_states_at_300_K_per_cm3": 1.8e+19, "conduction_bottom_at": "Γ", "distance_to_the_next_conduction_band_eV": 0.0, "hole_mass_mₑ": 1.7, "hole_masses_by_direction_mₑ": {"along c": 1.4, "along b": 1.8, "along a": 2.4}, "hole_density_of_states_mass_mₑ": 3.7, "effective_density_of_valence_states_at_300_K_per_cm3": 1.8e+20, "valence_top_at": "near k = (0, 0, 0.49)", "distance_to_the_next_valence_band_eV": 0.12}, "structure": {"cell": {"a": 14.197, "b": 17.255, "c": 5.632}, "sites": [["Sr", "16b", 0.0023, 0.1688, 0], ["Ca", "8a", 0, 0, 0.4885], ["P", "16b", 0.0799, 0.4991, 0.4914], ["P", "16b", 0.0958, 0.1724, 0.5006]], "relaxed_in": "r²SCAN+rVV10", "starting_structure": "a calculated one, made by putting other elements into a structure from the Materials Project or the Crystallography Open Database and relaxing it with the learned potential PET-OMat"}, "ground_state": {"method": "r²SCAN+rVV10", "program": "dft", "energy_above_hull_meV_per_atom": 14, "magnetic_order": "none"}, "notes_on_the_results": {"notes": ["The remaining notes are on the crystal's structure and ground state.", "At its size, the gap in r²SCAN+rVV10 is typically 20 to 40% too narrow, by our tests, and can be under half the real one."]}, "run_times": {"this_property": ["r²SCAN+rVV10 single point with band energies, 6 runs (14 atoms, 24 k-points): from 12 s (bands at 44 k-points) to 34 s (bands at 250 k-points) on 16 vCPUs (AMD EPYC), summing to 2.5 min.", "r²SCAN+rVV10 single point with band energies (14 atoms, 24 k-points, bands at 1 k-point): 15 s on 4 vCPUs (AMD EPYC).", "BoltzTraP2, band interpolation and Boltzmann transport (14 atoms, 6 bands, 768 irreducible k-points): 22 s on 4 vCPUs (AMD EPYC).", "Together these used 42 vCPU-minutes."]}}